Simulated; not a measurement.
{"formula": "KNaUF6", "space_group": "P-3", "property": "magnetic ground state among collinear orders", "method": {"name": "r²SCAN+U (U = 1 eV on uranium)", "program": "dft", "known_error": "On oxides and halides of Ce and uranium we have tested it on only two measured magnets, which are too few to give its error."}, "notes": ["The moments are spins alone, and a site's is that within a sphere whose radius is about 0.4 of its atom's shortest bond.", "The values with spin–orbit coupling rest on a further run, with no atom moved and the spins started along c. All the others leave it out. A small change in an actinide's spin doesn't show that the coupling matters little.", "The moments on uranium are the spins alone, without the orbital moment, which opposes the spin and is usually as large or larger. The real moments on uranium, and their order, may be quite different, or they may vanish.", "In our tests on UO₂, CeO₂ and CeF₃, the gap in r²SCAN+U was about 1 to 3 eV too narrow (against the measured gaps in Chen and Kaltsoyannis, J. Phys. Chem. C 126, 11426, 2022; Lukens et al., Chemical Science, 2023; and Itoh et al., Journal of Luminescence, 2009).", "With spin–orbit coupling a gap in r²SCAN+U is usually too narrow, so it needn't be nearer the real one than the gap without."], "caution": "Some of these results are doubtful; see the notes after them.", "structure": {"cell": {"a": 6.225, "c": 7.77}, "sites": [["K", "2d", "1/3", "2/3", 0.1103], ["Na", "2c", 0, 0, 0.2736], ["U", "2d", "1/3", "2/3", 0.621], ["F", "6g", 0.0799, 0.39, 0.4027], ["F", "6g", 0.1097, 0.3849, 0.8212]], "relaxed_in": "r²SCAN+U (U = 1 eV on uranium)", "starting_structure": "a guess, made by putting other elements into another crystal's structure, and relaxing or resizing it with learned potentials"}, "values": {"magnetic_order": "antiferromagnetic", "kind_of_order_is_decided_in_this_method": false, "net_moment_μB_per_formula_unit": 0.0, "site_moments_μB": {"U": [1.69, -1.69]}, "with_spin_orbit": {"sizes_of_spin_moments_μB": {"U": 1.6}}, "without_it_on_the_same_k_points": {"sizes_of_spin_moments_μB": {"U": 1.69}}, "list_of_orders": [{"order": "spins opposed in all of the U–U pairs at 4.06 Å and none at 6.90 Å", "energy_meV_per_magnetic_atom": -0.2}, {"order": "the ground state's order (spins opposed in all of the U–U pairs at 4.06 Å and all at 6.90 Å)", "energy_meV_per_magnetic_atom": -0.2}, {"order": "spins opposed in 2/3 of the U–U pairs at 4.06 Å and 1/3 at 6.90 Å", "energy_meV_per_magnetic_atom": -0.1}, {"order": "spins opposed in 2/3 of the U–U pairs at 4.06 Å and 2/3 at 6.90 Å", "energy_meV_per_magnetic_atom": -0.1}, {"order": "parallel spins", "energy_meV_per_magnetic_atom": 0}]}, "ground_state": {"method": "r²SCAN+U", "program": "dft", "energy_above_hull_meV_per_atom": 0}, "notes_on_the_results": {"notes": ["By their coarse meshes of k-points, the list's energies can be several meV off.", "The lowest orders that were compared lie within 1 meV per magnetic atom of each other, so in this method the crystal would order only below about 10 K, if at all, unless other pairs of spins couple more strongly.", "The magnetic order is undecided, since the lowest states are too close to rank with confidence. One of them has a net moment of 2.0 μB per formula unit, and the values are for another. Spins are opposed in all of the U–U pairs at 4.06 Å. The spins form alternating (001) layers, 1.9 to 5.9 Å apart.", "This is the lowest state found from nine collinear starts. The list's distances and energies, per U, are from rougher runs with fewer k-points, on the structure relaxed from parallel spins. With the full k-points, and relaxed only where that promised a gain, this state lies 0.2 meV per U below parallel spins. Relaxing this order promised next to no gain, so its structure is the one to which the parallel start relaxed. The gap depends on the order: in r²SCAN+U and on the same k-points, another state, with a net moment of 2.0 μB per formula unit, has a gap that is 0.14 eV narrower. The list leaves out further states, from −0.1 up.", "The electrons with a U may settle in several states, and this is the lowest that a search found in this cell."]}}